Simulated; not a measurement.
{"formula": "La4SbTeS2", "space_group": "Imma", "property": "Bader charges", "method": {"name": "r²SCAN+rVV10, with Bader's analysis of the density", "program": "our DFT code", "known_error": "In our tests on over 100 crystals, our DFT code's and VASP's mean charges of an element differed by 0.01 e in the median, and by about 0.3 e at most, in perchlorates, where our DFT code's match a calculation with all the electrons."}, "notes": ["A Bader charge is not an oxidation state: in a salt it's usually smaller, and in an alloy it also counts how the atoms share the space.", "Our own script averages the atoms' charges, and gives any maximum of the density on a bond between two like atoms of a non-metal or metalloid to those atoms.", "Electrons between the atoms, as in an electride, count as an atom's unless the density has a maximum there.", "The values leave out spin–orbit coupling."], "values": {"mean_charges_e": {"La": 1.54, "Sb": -1.66, "Te": -1.37, "S": -1.57}, "mean_basin_volumes_Å3": {"La": 23.7, "Sb": 42.0, "Te": 41.0, "S": 29.2}}, "structure": {"cell": {"a": 8.687, "b": 8.798, "c": 12.373}, "sites": [["La", "8h", 0, 0.0233, 0.7418], ["La", "8i", 0.2336, 0.25, 0.5115], ["Sb", "4a", 0, 0, 0], ["Te", "4c", 0.25, 0.25, 0.25], ["S", "4b", 0, 0, 0.5], ["S", "4d", 0.25, 0.25, 0.75]], "relaxed_in": "r²SCAN+rVV10", "starting_structure": "a calculated one from the Alexandria database"}, "ground_state": {"method": "r²SCAN+rVV10", "program": "our DFT code", "energy_above_hull_meV_per_atom": 41, "magnetic_order": "none"}, "run_times": {"this_property": ["Our DFT code, r²SCAN+rVV10 single point with Bader charges (16 atoms, 192 k-points): 24 s on 16 vCPUs (AMD EPYC)."]}}